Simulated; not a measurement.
{"formula": "Na2FeGeS4", "space_group": "I-4", "property": "refractive index and optical absorption", "method": {"name": "r²SCAN by independent particles, moved to HSE06's gap, without excitons, local fields, phonons or spin–orbit coupling", "program": "dft", "known_error": "We have no test on magnets, and in our tests on 54 other crystals with direct gaps over 1.2 eV, it missed the refractive index measured below the gap by 3% on average."}, "notes": ["HSE06 can open a false gap in a magnetic chalcogenide, pnictide or intermetallic compound of V, Cr, Fe, Co or Ni that is really a metal, or make a real gap far too wide: in one of our tests three times the measured one.", "The onsets share the error of HSE06's gap. In our tests on 44 magnetic insulators of 3d metals, HSE06 missed the measured gap, mostly an edge of absorption, by 0.7 eV on average, and was usually too wide.", "Coordinates of k are in the reciprocal axes of the conventional cell.", "The remaining notes are on the crystal's structure and ground state.", "r²SCAN can choose the wrong magnetic order, or give one to a crystal that really has none."], "caution": "Some of these results are doubtful; see the notes after them.", "structure": {"cell": {"a": 6.299, "c": 9.27}, "sites": [["Na", "2a", 0, 0, 0], ["Na", "2c", 0, 0.5, 0.25], ["Fe", "2b", 0, 0, 0.5], ["Ge", "2d", 0, 0.5, 0.75], ["S", "8g", 0.1827, 0.2612, 0.6221]], "relaxed_in": "r²SCAN", "starting_structure": "a calculated one from the Alexandria database"}, "values": {"refractive_index_at_long_wavelengths": 2.09, "electronic_permittivity": 4.39, "refractive_index_at_589_nm": 2.22, "refractive_index_at_589_nm_by_polarisation": {"across c": 2.24, "along c": 2.17}, "birefringence_at_long_wavelengths": 0.059, "birefringence_at_589_nm": 0.063, "abbe_number": 7.7, "onset_of_direct_absorption_at_1_per_μm_eV": 2.84, "onset_above_band_gap_eV": 0.05, "onset_of_direct_absorption_at_10_per_μm_eV": 2.87, "direct_absorption_at_589_nm_per_μm": 0, "efficiency_of_an_ideal_solar_cell_0.5_μm_thick_by_direct_absorption_percent": 6.3}, "ground_state": {"method": "r²SCAN", "program": "dft", "energy_above_hull_meV_per_atom": 17, "magnetic_order": "ferromagnetic"}, "notes_on_the_results": {"notes": ["Every transition is moved up by 1.98 eV, which makes the least direct gap 2.84 eV, as in HSE06. The band gap in HSE06 is 2.80 eV, and without phonons nothing is absorbed between the two.", "The transition across r²SCAN's least direct gap, at a point near k = (0.29, 0.31, 0), is weak: its Kane energy 2|p|²/m is 0.10 eV, as a mean over polarisations (0.03 across c and 0.22 along c). No transition at that point up to 3.0 eV higher has a mean Kane energy of 1 eV. But absorption is strong just above that gap, so the transition across the least direct gap doesn't describe the edge.", "Up to 10 eV, the mean ε₂, smoothed by 0.1 eV, has 5 peaks, of which the lowest in energy and the most prominent are 2.7 at 3.0 eV, 4.2 at 5.2 eV, 5.1 at 6.8 eV and 6.6 at 9.6 eV.", "Sunlight (AM1.5G) offers 3.1 mA/cm² above the band gap of 2.80 eV, of which a film 500 nm thick on a mirror, with no reflection at its front, absorbs 2.7. With only the radiative loss of a perfect absorber with that gap, a film's efficiency would be 6.3%. That is as uncertain as the absorption near the edge.", "The shift exceeds the gap that it corrects, so the strength of the absorption near the edge is uncertain. Where that absorption is strong, the index is uncertain too, even at long wavelengths. In a magnet one shift for all transitions is crude, and those within an ion's own shell, which colour many such crystals, are missing.", "The remaining notes are on the crystal's structure and ground state.", "Without a U, the gap in r²SCAN of a compound with moments on an open d shell can be several times too narrow."]}, "run_times": {"this_property": ["HSE06 single point with band energies (8 atoms, 4×4×4 k-mesh, bands at 3 k-points, spin-polarised): 74 s on 16 vCPUs (Intel Xeon).", "r²SCAN single point with independent-particle optics (8 atoms, 256 k-points, 78 bands, k·p interpolation between the k-points, spin-polarised): 2.0 min on 4 vCPUs (Intel Xeon).", "r²SCAN single point with independent-particle optics (8 atoms, 256 k-points, 1 k-point for the optics, 18 empty bands, spin-polarised): 93 s on 4 vCPUs (Intel Xeon).", "Together these used 34 vCPU-minutes."]}}